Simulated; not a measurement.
{"property": "hyperfine couplings of a paramagnetic defect, as ESR and ENDOR would see them", "host": "bixbyite In₂O₃", "formula": "In2O3", "defect": "N on a site of O", "symbol": "N_O", "charge": 3, "spin_S": "1", "method": "Every coupling is calculated by DFT, and not measured, in the plane-wave PAW program VASP 6.6.1 (a patched build), with the tensors as in Szász, Hornos, Marsman and Gali (Phys. Rev. B 88, 075202). Each is under its method's name: the screened hybrid HSE06; DD-PBE0, an unscreened hybrid with a share of 1/ε∞ = 0.232 of exact exchange (with ε∞ from r²SCAN in our DFT code); the meta-GGA r²SCAN; or the GGA PBEsol. With less exact exchange a trapped carrier tends to spread further. The cell has 160 sites, on r²SCAN's lattice from our DFT code, with the Γ point alone, a cutoff of 400 eV and the PAW files In_d, N and O. The starting structure and the spin came from an earlier search over sites, shapes and spins, in r²SCAN and HSE06 in our DFT code. HSE06 relaxed it at that spin, aiming at forces under 0.05 eV/Å. Each method was then made self-consistent at that one structure and spin, from HSE06's orbitals. The contact term includes VASP's perturbative term for the core's polarisation at N and O, which VASP finds with a GGA's potential in every method. It leaves out the frozen core's polarisation at In. The calculation is scalar-relativistic, with no spin–orbit coupling, and so has no g shift and no orbital term. It has no vibrations either. Nuclear spins, moments and abundances are from EasySpin's table, after Stone (IAEA INDC(NDS)-0658 and 0650).", "lab_check": "For nuclei other than transition-metal guests' own, the method passed its check against 73 measured couplings of 45 centres: HSE06's median error in a coupling's size was 7%, with 65 within 30%. DD-PBE0's was 7%, r²SCAN's 10% and PBEsol's 19%. HSE06's median error in 16 measured quadrupole couplings' sizes was 8%, and 58 of 71 centres had the point group of their source's model. Signs weren't checked, and many of the measured values were read from abstracts or from others' tables. Another 8 measured centres have no finished calculation.", "known_error": "In tests in HSE06 on a few centres, the largest coupling of the atom with the most spin changed by up to 7% in a cell twice as large (5 centres, in SiC, AlN, Si₃N₄ and HfO₂), by up to 3% with a higher cutoff and finer grids (9 centres), and by under 1% when relaxed further (10). In the first two of those tests, weaker couplings changed by up to 11% and 6%. All of those were at the Γ point. For five more centres in smaller cells of InGaZnO₄, In₂O₃ and ZnO, three of them at a mean-value point, the higher cutoff and finer grids changed none by over 4%. In narrower gaps the spin reaches further, and the errors are larger: for Se⁺ in Si, in PBEsol, 512 sites on a mesh changed the nearest Si's coupling by about 20%, and a weaker one by over a factor of two. Each PAW file was tested on a few small radicals or free ions, against all-electron X2C in PySCF in the same functional, with the coupling's operator by our own code. Each isotope below has VASP's error in a for the worst test with s-like spin, and for the worst with pure p or d spin, whose a comes from polarisation alone, where there was such a test. Those errors are percentages of the all-electron HSE06 value, and a positive one lies on the side away from zero. With p or d spin, much of r²SCAN's and PBEsol's difference from HSE06 in a is this error in the core's treatment, so b and the atoms' spins compare the functionals more fairly. The field gradients weren't tested in that way. Quadrupole couplings of B, Zn, Ga, Ge and In may be somewhat off. Searching 61 defects again, with three times the random moves, found a lower state at 7 of their 183 stable charges (4%).", "definitions": "Couplings are for H = S·A·I, with the state's whole spin S, and include the sign of the isotope's magnetic moment. The isotropic part a is the contact term. The axial part b is half of the dipolar principal value of largest size, so an axial tensor has a + 2b along its axis and a − b across it. At g = 2, 28.0 MHz splits a line by 1 mT. Vzz is the electric field gradient's principal value of largest size, and η is |Vxx − Vyy|/|Vzz|. In the methods other than HSE06, b and Vzz are from the principal values whose axes lie nearest to HSE06's. An atom's spin is the net spin, in electrons, of all the space that is nearer to it than to any other atom, so a vacancy's is shared among its neighbours. The parts by angular momentum are those within its PAW sphere, which misses much of a diffuse orbital and can take in some of a neighbour's. Places are in Å from the defect's middle. They and the axes are in the Cartesian frame of the primitive cell below. A small v is a vacancy.", "structure_in_HSE06": {"in_words": "One N lies 0.90 Å from a 4-fold site of O, with 1 O at 1.26 Å and 1 In at 2.32 Å. Of the host's other atoms, these have drawn apart: In–O from 2.23 to 3.20 Å.", "atoms_as_element_x_y_z_spin": ["N 0.00 0.00 0.00 1.23", "O -0.86 -0.93 0.03 0.58", "In -0.40 -0.43 -2.24 0.01", "In -0.45 2.21 1.27 0.01", "In 2.27 -0.20 1.29 0.01", "O 0.95 1.10 2.46 0.03", "O 1.02 -1.68 2.16 0.01", "O -1.84 0.79 2.16 0.01"]}, "spin_on_all_atoms_by_element": {"HSE06": {"In": 0.05, "N": 1.23, "O": 0.73}, "DD-PBE0": {"In": 0.05, "N": 1.22, "O": 0.73}, "r²SCAN": {"In": 0.05, "N": 1.2, "O": 0.76}, "PBEsol": {"In": 0.07, "N": 1.12, "O": 0.81}}, "isotopes": {"¹⁴N": {"I": "1", "γ/2π_MHz/T": 3.078, "Q_barn": 0.02044, "natural_abundance_percent": 99.632, "tests_on_radicals": {"with s-like spin": {"all_electron_a_in_HSE06_MHz": 127, "VASP's_error_percent": {"HSE06": 2, "r²SCAN": 13, "PBEsol": 5}}, "with pure p spin": {"all_electron_a_in_HSE06_MHz": 26.2, "VASP's_error_percent": {"HSE06": 6, "r²SCAN": 67, "PBEsol": 22}}, "VASP's_error_in_b_in_HSE06_percent": 3}}, "¹⁷O": {"I": "5/2", "γ/2π_MHz/T": -5.774, "Q_barn": -0.0256, "natural_abundance_percent": 0.038, "tests_on_radicals": {"with s-like spin": {"all_electron_a_in_HSE06_MHz": -275, "VASP's_error_percent": {"HSE06": 3, "r²SCAN": 15, "PBEsol": 6}}, "with pure p spin": {"all_electron_a_in_HSE06_MHz": -58.8, "VASP's_error_percent": {"HSE06": 5, "r²SCAN": 69, "PBEsol": 19}}, "VASP's_error_in_b_in_HSE06_percent": 2}}, "¹¹⁵In": {"I": "9/2", "γ/2π_MHz/T": 9.386, "Q_barn": 0.77, "natural_abundance_percent": 95.71, "tests_on_radicals": {"with s-like spin": {"all_electron_a_in_HSE06_MHz": 3007, "VASP's_error_percent": {"HSE06": -3, "r²SCAN": 0, "PBEsol": 1}}, "with pure p spin": {"all_electron_a_in_HSE06_MHz": -489, "VASP's_error_percent": {"HSE06": -3, "r²SCAN": 2, "PBEsol": -2}}, "VASP's_error_in_b_in_HSE06_percent": 0}}}, "about_the_shells": "No symmetry was imposed on the runs. The approximate point group has those of the crystal's operations that keep the nearby atoms within 0.07 Å (0.2 Å in a flexible network, if its bonds match), and the main spins and their couplings within 15%, in HSE06 or on a mesh if one was run. Spins and tensors are averaged over it, since the supercell and its k-point often have less symmetry than the defect. Where they split like nuclei by more than that, the group found is too low. A shell is the nuclei of one element that lie about as far from the defect's middle and whose principal values match within about 5% of the largest, by symmetry or by chance. Its values are their mean, and its place, neighbours and axis are those of one of them. Only the defect's own atoms, those with the most spin and the most strongly coupled are given, and none that lies nearly as close to the defect's image in the next cell. The values are for one frozen structure, whose spin can be gathered on fewer atoms than ESR finds. A real centre that hops or tunnels between like distortions shows their average, and one on another of the host's sites may differ.", "approximate_point_group": "C1", "shells": [{"nucleus": "¹⁴N", "count": 1, "role": "the defect's own and the one with the most spin in HSE06", "place_Å": "0.00 0.00 0.00", "neighbours": "1 O at 1.26 Å and 1 In at 2.32 Å", "spin_on_each_atom": {"HSE06": 1.226, "DD-PBE0": 1.221, "r²SCAN": 1.197, "PBEsol": 1.119}, "spin_in_its_sphere_in_HSE06": {"s": 0.028, "p": 0.816}, "isotropic_a_MHz": {"HSE06": 19.4, "DD-PBE0": 18.7, "r²SCAN": 35.9, "PBEsol": 12.7}, "core's_part_of_a_in_HSE06_MHz": -33.3, "axial_b_MHz": {"HSE06": -17.4, "DD-PBE0": -17.3, "r²SCAN": -17.3, "PBEsol": -15.2}, "principal_values_in_HSE06_MHz": [37.8, 35.9, -15.3], "axis_of_b_in_HSE06": "0.67 0.74 -0.05", "quadrupole_coupling_eQVzz/h_MHz": {"HSE06": 1.93, "DD-PBE0": 1.94, "r²SCAN": 2.19, "PBEsol": 2.05}, "η_in_HSE06": 0.1}, {"nucleus": "¹⁷O", "count": 1, "place_Å": "-0.86 -0.93 0.03", "from_the_nearest_atom_with_the_most_spin_Å": 1.26, "neighbours": "1 N at 1.26 Å and 1 In at 2.37 Å", "spin_on_each_atom": {"HSE06": 0.581, "DD-PBE0": 0.581, "r²SCAN": 0.572, "PBEsol": 0.574}, "spin_in_its_sphere_in_HSE06": {"s": 0.009, "p": 0.469}, "isotropic_a_MHz": {"HSE06": -26.7, "DD-PBE0": -25.2, "r²SCAN": -39.6, "PBEsol": -9.94}, "core's_part_of_a_in_HSE06_MHz": 43.5, "axial_b_MHz": {"HSE06": 26.8, "DD-PBE0": 26.7, "r²SCAN": 26.3, "PBEsol": 25.1}, "principal_values_in_HSE06_MHz": [-59.9, -47.1, 26.9], "axis_of_b_in_HSE06": "0.67 0.74 0.00", "quadrupole_coupling_eQVzz/h_MHz": {"HSE06": -7.4, "DD-PBE0": -7.39, "r²SCAN": -7.47, "PBEsol": -6.93}, "η_in_HSE06": 0.16}, {"nucleus": "¹¹⁵In", "count": 1, "place_Å": "2.27 -0.20 1.29", "from_the_nearest_atom_with_the_most_spin_Å": 2.62, "neighbours": "5 O at 2.09 to 2.19 Å", "spin_on_each_atom": {"HSE06": 0.011, "DD-PBE0": 0.011, "r²SCAN": 0.01, "PBEsol": 0.015}, "spin_in_its_sphere_in_HSE06": {"s": -0.003, "p": 0.002, "d": 0.007}, "isotropic_a_MHz": {"HSE06": -37.8, "DD-PBE0": -37.3, "r²SCAN": -38.8, "PBEsol": -18.5}, "axial_b_MHz": {"HSE06": 4.12, "DD-PBE0": 4.16, "r²SCAN": 3.87, "PBEsol": 4.61}, "principal_values_in_HSE06_MHz": [-42.6, -41.3, -29.6], "axis_of_b_in_HSE06": "0.76 -0.07 0.64", "quadrupole_coupling_eQVzz/h_MHz": {"HSE06": 295, "DD-PBE0": 295, "r²SCAN": 280, "PBEsol": 277}, "η_in_HSE06": 0.09}, {"nucleus": "¹¹⁵In", "count": 1, "place_Å": "-0.40 -0.43 -2.24", "from_the_nearest_atom_with_the_most_spin_Å": 2.32, "neighbours": "5 O at 2.06 to 2.37 Å and 1 N at 2.32 Å", "spin_on_each_atom": {"HSE06": 0.013, "DD-PBE0": 0.013, "r²SCAN": 0.013, "PBEsol": 0.02}, "spin_in_its_sphere_in_HSE06": {"s": -0.003, "p": -0.002, "d": 0.011}, "isotropic_a_MHz": {"HSE06": -35.6, "DD-PBE0": -33.8, "r²SCAN": -35.2, "PBEsol": -3.5}, "axial_b_MHz": {"HSE06": 5.53, "DD-PBE0": 5.55, "r²SCAN": 5.14, "PBEsol": 5.95}, "principal_values_in_HSE06_MHz": [-41.9, -40.4, -24.6], "axis_of_b_in_HSE06": "0.51 0.55 0.66", "quadrupole_coupling_eQVzz/h_MHz": {"HSE06": 481, "DD-PBE0": 481, "r²SCAN": 463, "PBEsol": 468}, "η_in_HSE06": 0.19}, {"nucleus": "¹¹⁵In", "count": 1, "place_Å": "-0.45 2.21 1.27", "from_the_nearest_atom_with_the_most_spin_Å": 2.58, "neighbours": "5 O at 2.09 to 2.17 Å", "spin_on_each_atom": {"HSE06": 0.013, "DD-PBE0": 0.013, "r²SCAN": 0.012, "PBEsol": 0.017}, "spin_in_its_sphere_in_HSE06": {"s": -0.002, "p": 0.002, "d": 0.007}, "isotropic_a_MHz": {"HSE06": -31.5, "DD-PBE0": -30.9, "r²SCAN": -31.6, "PBEsol": -4.24}, "axial_b_MHz": {"HSE06": 4.6, "DD-PBE0": 4.64, "r²SCAN": 4.29, "PBEsol": 5.06}, "principal_values_in_HSE06_MHz": [-36.7, -35.6, -22.3], "axis_of_b_in_HSE06": "-0.13 0.79 0.60", "quadrupole_coupling_eQVzz/h_MHz": {"HSE06": 210, "DD-PBE0": 210, "r²SCAN": 196, "PBEsol": 193}, "η_in_HSE06": 0.22}, {"nucleus": "¹¹⁵In", "count": 1, "place_Å": "-3.09 -0.68 1.31", "from_the_nearest_atom_with_the_most_spin_Å": 3.43, "neighbours": "5 O at 2.09 to 2.19 Å", "spin_on_each_atom": {"HSE06": 0.005, "DD-PBE0": 0.005, "r²SCAN": 0.006, "PBEsol": 0.008}, "spin_in_its_sphere_in_HSE06": {"s": -0.001, "p": 0.002, "d": 0.003}, "isotropic_a_MHz": {"HSE06": -7.04, "DD-PBE0": -6.86, "r²SCAN": -5.32, "PBEsol": 0.47}, "axial_b_MHz": {"HSE06": 2.12, "DD-PBE0": 2.15, "r²SCAN": 2.2, "PBEsol": 2.6}, "principal_values_in_HSE06_MHz": [-9.61, -8.71, -2.8], "axis_of_b_in_HSE06": "0.79 -0.06 -0.62", "quadrupole_coupling_eQVzz/h_MHz": {"HSE06": 307, "DD-PBE0": 307, "r²SCAN": 292, "PBEsol": 293}, "η_in_HSE06": 0.06}, {"nucleus": "¹⁷O", "count": 1, "place_Å": "0.95 1.10 2.46", "from_the_nearest_atom_with_the_most_spin_Å": 2.86, "neighbours": "4 In at 2.15 to 2.25 Å", "spin_on_each_atom": {"HSE06": 0.031, "DD-PBE0": 0.031, "r²SCAN": 0.036, "PBEsol": 0.041}, "spin_in_its_sphere_in_HSE06": {"s": 0.001, "p": 0.027}, "isotropic_a_MHz": {"HSE06": -3.5, "DD-PBE0": -3.44, "r²SCAN": -4.23, "PBEsol": -3.26}, "core's_part_of_a_in_HSE06_MHz": 2.22, "axial_b_MHz": {"HSE06": -2.2, "DD-PBE0": -2.21, "r²SCAN": -2.51, "PBEsol": -2.6}, "principal_values_in_HSE06_MHz": [-7.9, -1.96, -0.63], "axis_of_b_in_HSE06": "0.27 0.32 0.91", "quadrupole_coupling_eQVzz/h_MHz": {"HSE06": -1.22, "DD-PBE0": -1.22, "r²SCAN": -1.21, "PBEsol": -1.19}, "η_in_HSE06": 0.09}, {"nucleus": "¹⁷O", "count": 1, "place_Å": "1.11 0.82 -2.92", "from_the_nearest_atom_with_the_most_spin_Å": 3.22, "neighbours": "4 In at 2.06 to 2.30 Å", "spin_on_each_atom": {"HSE06": 0.022, "DD-PBE0": 0.022, "r²SCAN": 0.025, "PBEsol": 0.028}, "spin_in_its_sphere_in_HSE06": {"s": 0.001, "p": 0.019}, "isotropic_a_MHz": {"HSE06": -2.07, "DD-PBE0": -2.02, "r²SCAN": -2.48, "PBEsol": -1.97}, "core's_part_of_a_in_HSE06_MHz": 1.63, "axial_b_MHz": {"HSE06": -2.05, "DD-PBE0": -2.07, "r²SCAN": -2.27, "PBEsol": -2.37}, "principal_values_in_HSE06_MHz": [-6.17, -0.04, 0.0], "axis_of_b_in_HSE06": "-0.45 -0.35 0.82", "quadrupole_coupling_eQVzz/h_MHz": {"HSE06": -1.67, "DD-PBE0": -1.67, "r²SCAN": -1.57, "PBEsol": -1.59}, "η_in_HSE06": 0.53}], "zero_field_splitting": {"about": "It's for H = D(Sz² − S(S+1)/3) + E(Sx² − Sy²), and has only the electrons' magnetic dipole interaction, in one spin-polarised determinant. That leaves out spin–orbit coupling, which matters beside heavier atoms, or where two spins share one atom or a diatomic. It isn't corrected for spin contamination, which can change it by tens of per cent. A D or an E under about 150 MHz can be wholly the supercell's, and where E is near D/3, D's sign means little. Unless symmetry makes it zero, a small E beside a large D is rough, and is given only as a bound. It missed its check against 8 measured centres in diamond, SiC and h-BN: HSE06's median error in D's size was 42%, with 6 too large, and PBEsol's was 23%.", "D_MHz": {"HSE06": 35413, "DD-PBE0": 35102, "r²SCAN": 35196, "PBEsol": 28376}, "size_of_E_MHz": {"HSE06": "under 540", "DD-PBE0": "under 530", "r²SCAN": "under 520", "PBEsol": "under 420"}, "axis_in_HSE06": "0.67 0.74 -0.04"}, "agreement_between_methods": {"about": "Each is against HSE06. The overlap is 1 − Σ|s − s′|/Σ(|s| + |s′|) over all atoms, and is 1 where their spins are the same. The counts and the mean are over the shells above that have a principal value of 5 MHz or more in HSE06, and the mean is of the changes' sizes, in the principal value whose axis lies nearest to that of HSE06's largest. DD-PBE0 has nearly HSE06's share of exact exchange in this host, so their agreement is little test.", "DD-PBE0": {"overlap_of_the_atoms'_spins": 1.0, "shells_with_the_same_sign_of_a": "8 of 8", "same_strongest_shell": true, "mean_change_in_the_largest_principal_value_percent": 2}, "r²SCAN": {"overlap_of_the_atoms'_spins": 0.98, "shells_with_the_same_sign_of_a": "8 of 8", "same_strongest_shell": true, "mean_change_in_the_largest_principal_value_percent": 14}, "PBEsol": {"overlap_of_the_atoms'_spins": 0.94, "shells_with_the_same_sign_of_a": "7 of 8", "same_strongest_shell": true, "mean_change_in_the_largest_principal_value_percent": 42}}, "host_crystal": {"space_group": "Ia-3", "primitive_cell_Å": ["5.0785 5.0785 5.0785", "5.0785 -5.0785 -5.0785", "-5.0785 5.0785 -5.0785"], "supercell_matrix": [[-1, 1, 0], [-1, -1, -2], [-1, -2, -1]], "nearest_image_Å": 14.4}, "run_times": ["a rough start in PBEsol or PBEsol+U, an HSE06 relaxation, and the couplings in HSE06 and then in the three other methods, in VASP (160 atoms): 9,562 s on 32 vCPUs (AMD EPYC)."]}